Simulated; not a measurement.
{"series": "Loss of F from MO2F2 as a radical, in the gas", "what_changes": "the central atom, M", "about": "These values are gathered from the members' own records, and the series may have further members that aren't given here. A pair of members is compared in the methods that have both. The methods disagree on it if two put it in opposite orders, each by more than any stated margin, and it's otherwise too close to tell if one is within that margin. Signs are counted likewise. A percentage is null where the mean size is within the margin. Agreement between methods doesn't show that they're right.", "quantities": [{"quantity": "the reaction's enthalpy at 298 K, in kJ/mol", "methods_and_checks": ["Single points, in Gaussian bases, on PBE0-D3(BJ) structures, with shared vibrational and spin–orbit terms. CCSD(T) is in a triple-zeta basis, with MP2's correction to quadruple zeta. A member may never have been made. The check that follows covers only the members that are marked as within it. On 30 measured transition metals' bond enthalpies (nearly all to F, Cl or methyl, and none of them to Zr or Hf), ωB97M-V is off by a mean of 18 kJ/mol (4.8%), and passes the marks that were set beforehand."], "members": [{"member": "CrO2F2", "note": "It's within the check. The DFT code warned of CrO2F2 in CCSD(T) (failed full ci check), so that method's value is less sure. CCSD(T) is unsure for CrO2F, whose T1 diagnostic is 0.046.", "ωB97M-V": 395.7, "PBE0-D3(BJ)": 402.8, "r²SCAN-D4": 464.1, "ωB97M(2)": 463.8, "CCSD(T)": 415.7}, {"member": "MoO2F2", "note": "It's within the check.", "ωB97M-V": 540.8, "PBE0-D3(BJ)": 538.9, "r²SCAN-D4": 563.9, "ωB97M(2)": 545.2, "CCSD(T)": 537.7}, {"member": "WO2F2", "note": "It's within the check.", "ωB97M-V": 577.0, "PBE0-D3(BJ)": 572.8, "r²SCAN-D4": 593.1, "ωB97M(2)": 579.2, "CCSD(T)": 578.6}], "agreement": {"margin": 4.0, "all methods": {"on_each_member's_sign": {"agree": 3, "disagree": 0}, "on_each_pair's_order": {"agree": 3, "disagree": 0}}, "PBE0-D3(BJ) against ωB97M-V": {"on_each_member's_sign": {"agree": 3, "disagree": 0}, "on_each_pair's_order": {"agree": 3, "disagree": 0}, "mean_difference": 0.333, "mean_absolute_difference_as_percent_of_the_mean_size": 0.9, "mean_absolute_difference_in_changes_between_members_as_percent_of_their_mean_size": 6.2}, "r²SCAN-D4 against ωB97M-V": {"on_each_member's_sign": {"agree": 3, "disagree": 0}, "on_each_pair's_order": {"agree": 3, "disagree": 0}, "mean_difference": 35.9, "mean_absolute_difference_as_percent_of_the_mean_size": 7.1, "mean_absolute_difference_in_changes_between_members_as_percent_of_their_mean_size": 28.8}, "ωB97M(2) against ωB97M-V": {"on_each_member's_sign": {"agree": 3, "disagree": 0}, "on_each_pair's_order": {"agree": 3, "disagree": 0}, "mean_difference": 24.9, "mean_absolute_difference_as_percent_of_the_mean_size": 4.9, "mean_absolute_difference_in_changes_between_members_as_percent_of_their_mean_size": 36.3}, "CCSD(T) against ωB97M-V": {"on_each_member's_sign": {"agree": 3, "disagree": 0}, "on_each_pair's_order": {"agree": 3, "disagree": 0}, "mean_difference": 6.17, "mean_absolute_difference_as_percent_of_the_mean_size": 1.6, "mean_absolute_difference_in_changes_between_members_as_percent_of_their_mean_size": 12.7}}}, {"quantity": "the length of the bond that breaks, in Å", "methods_and_checks": ["Relaxed in PBE0-D3(BJ), in the DFT code. On 33 measured gas-phase bond lengths, PBE0-D3(BJ) is off by a mean of 0.009 Å (0.5%), and passes the marks that were set beforehand."], "members": [{"member": "CrO2F2", "PBE0-D3(BJ)": 1.698}, {"member": "MoO2F2", "PBE0-D3(BJ)": 1.838}, {"member": "WO2F2", "PBE0-D3(BJ)": 1.842}]}]}